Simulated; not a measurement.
{"formula": "CaGa2Se4", "space_group": "I422", "property": "point defect", "of": {"defect": "Gd on Ca's site"}, "method": {"name": "HSE06 supercell at one k-point, with the atoms held where r²SCAN+rVV10 left them after a search in PBEsol, and corrected for its size, with the 4f electrons of Gd held in the core, as many as Gd³⁺ has", "program": "VASP 6.6.1, with our DFT code for the band gap and the permittivities, and pydefect 0.10.1 for the correction", "known_error": "This sort of defect wasn't checked systematically, but donors' levels deeper than 0.1 eV were 0.3 eV from measured ones on average, and anion vacancies' 0.5 eV; any level at which the 4f shell of Gd gains or loses an electron is missing, and so is any charge that needs one."}, "notes": ["Charges from +1 to −3 were calculated, in a supercell of 56 atoms whose images lie 12.3 Å apart. There, at one mean-value k-point, away from Γ, VASP relaxed 21 defect structures with PBEsol, and then, with r²SCAN+rVV10, the best at each charge that the defect held. A relaxation stops, often at its first step in the second functional, once it is predicted to gain under 4 meV more in the first or 8 meV in the second, and that gain is counted. One that runs out of steps may have up to 50 meV left. The size correction (after Kumagai and Oba) uses a static permittivity of 11.6 to 18.2 by axis.", "Only the nearest neighbours are listed, so longer bonds may be left out.", "The remaining notes are on the crystal's structure and ground state.", "The gap in r²SCAN+rVV10 is typically 20 to 30% too narrow, by our tests."], "caution": "Some of these results are doubtful; see the notes after them.", "structure": {"cell": {"a": 7.487, "c": 6.196}, "sites": [["Ca", "2a", 0, 0, 0], ["Ga", "4c", 0, 0.5, 0], ["Se", "8j", 0.1749, 0.6749, 0.25]], "relaxed_in": "r²SCAN+rVV10", "starting_structure": "a calculated one from the Alexandria database"}, "values": {"host_band_gap_eV": 2.63, "stable_charges": [1, 0], "transition_levels": [{"charges": "+1/0", "above_valence_band_eV": 2.6, "below_conduction_band_eV": 0.02, "kind": "shallow donor"}]}, "ground_state": {"method": "r²SCAN+rVV10", "program": "our DFT code", "energy_above_hull_meV_per_atom": 34, "magnetic_order": "none"}, "notes_on_the_results": {"notes": ["VASP then ran HSE06 on four of the defect's structures and on the perfect cell, with the atoms held. Those are the states that were stable in r²SCAN or might become so, and the hybrid hasn't tested any other charge. The valence-band top is the perfect cell's highest level, moved by r²SCAN's step from its k-point to the true top, and the gap of 2.6 eV is HSE06's by our DFT code.", "As the Fermi level rises through the gap, the defect's charge goes from +1 to 0. (+1/0) is shallow: no deeper state of its electron was found, and a hydrogen-like model with a calculated band mass of 0.33 free-electron masses binds it by roughly 0.024 eV. No negative state was found to be stable in the gap (though the crossing (+1/−1) lies only 0.04 eV inside the conduction band).", "Counting from the valence-band top, the study from r²SCAN+rVV10's energies, in the same gap, has (+1/−1) at 2.54 eV.", "At a charge of +1, it has 8 Se at 3.09 Å and 4 Ga at 3.74 Å, where Ca had 8 Se at 3.17 Å and 4 Ga at 3.74 Å.", "The 4f electrons of Gd are held in the core, so any band edge, level or trapping that they would bring is left out. At a charge of −1 the extra electrons spread widely from each of the search's usual starting structures that settled in PBEsol, whose conduction band lies too low. So four distorted starting structures were relaxed again at a k-point where that band lies 0.13 eV higher. The lowest structure that kept those electrons localised was relaxed in r²SCAN+rVV10 at the usual k-point, and kept them there too.", "A shallow level's depth isn't the hybrid's own, since the model takes its mass and permittivity from the study in r²SCAN. HSE06 often makes so wide a gap too narrow, by a few tenths of an eV or, in the widest, by over 2 eV, so levels may lie further from one edge or both than is given, and one just inside the true gap may be missed.", "The remaining notes are on the crystal's structure and ground state.", "The crystal lies 34 meV per atom above another structure of this formula, a measured one (COD 1537523) in space group Fddd."]}, "run_times": {"this_property": ["Our DFT code, r²SCAN single point, 2 runs (7 atoms): 6 s (45 k-points) and 11 s (6×6×6 k-mesh) on 4 vCPUs (AMD EPYC).", "Our DFT code, r²SCAN single point with band energies, 4 runs (7 atoms): from 4 s (5×5×5 k-mesh, bands at 4 k-points) to 14 s (45 k-points, bands at 61 k-points) on 4 vCPUs (AMD EPYC), summing to 35 s.", "Our DFT code, HSE06 single point with band energies (7 atoms, 45 k-points, bands at 6 k-points): 69 s on 16 vCPUs (Intel Xeon).", "Our DFT code, r²SCAN DFPT Γ-point phonons, permittivity and Born charges with their ground state (7 atoms, 5×5×5 k-mesh, further k-points of its own for the field's response): 53 s on 16 vCPUs (Intel Xeon).", "pydefect, finite-size charge corrections, 30 runs: 2 to 5 s each on 4 vCPUs, summing to 79 s.", "Its runs, timed or not, include those on the perfect crystal, and the semilocal search for the defect's structures."]}}